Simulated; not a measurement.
{"formula": "Cr2(SO4)3", "space_group": "R-3", "property": "altermagnetism and spin splitting", "method": {"name": "r²SCAN+U (U = 1 eV on Cr)", "program": "dft", "known_error": "Its classing of a given order agreed with a second analysis for all 137 antiferromagnets in our tests, so it is as sure as the calculated order and structure."}, "notes": ["These values belong to the calculated collinear order, which may well not be the real one, and another order would have others.", "The remaining notes are on the crystal's structure and ground state.", "In our tests on oxides, the gap in r²SCAN with a U missed measured ones by 0.5 eV on average, and was about as often too wide as too narrow.", "r²SCAN+U can choose the wrong magnetic order, or give one to a crystal that really has none."], "structure": {"cell": {"a": 8.139, "c": 22.098}, "sites": [["Cr", "6c", 0, 0, 0.1439], ["Cr", "6c", 0, 0, 0.3484], ["S", "18f", 0.0023, 0.2907, 0.7493], ["O", "18f", 0.0086, 0.8022, 0.1926], ["O", "18f", 0.0373, 0.2071, 0.0889], ["O", "18f", 0.0865, 0.2268, 0.7018], ["O", "18f", 0.0869, 0.2293, 0.4]], "relaxed_in": "r²SCAN+U (U = 1 eV on Cr)", "starting_structure": "a measured one from the Crystallography Open Database"}, "values": {"is_altermagnet": false, "largest_spin_moment_within_a_sphere_μB": 2.43}, "ground_state": {"method": "r²SCAN+U", "program": "dft", "energy_above_hull_meV_per_atom": 0, "magnetic_order": "antiferromagnetic"}, "notes_on_the_results": {"notes": ["In the calculated order, spins are opposed in all of the Cr1–Cr2 pairs at 4.52 Å and in all of the Cr2–Cr2 pairs at 4.75 Å. An element's sites are numbered as they come in the structure. The real crystal's pattern can be another.", "It isn't an altermagnet, since an inversion takes one spin's atoms to the other's, which makes the two spins' bands the same at every k-point. None of the orders that were searched is one."]}}